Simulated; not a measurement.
{"formula": "RhPdPt", "space_group": "P3m1", "property": "optical response and colour of a metal", "method": {"name": "r²SCAN", "program": "dft", "known_error": "In our tests on 21 metals, its reflectance near 633 nm missed the measured one by 4 percentage points in the median, but by 19 to 28 in copper, TiN and AuAl₂, and in an earlier test by 38 in VN."}, "notes": ["The spectrum is that of independent particles, without local fields or spin–orbit coupling. The free electrons' damping isn't calculated, but taken as 0.1 eV. The transitions between bands are smeared by 0.1 eV, and their lifetimes, which would smooth peaks and dips, are left out.", "A reflectance is a flat surface's at normal incidence, and the colour is that of its mirror reflection in daylight. They and ε are means over polarisations. The film is free-standing and has that mean ε, and the sunlight is AM1.5G. The sphere is far smaller than the wavelength, and a value for a range is a mean over photon energy.", "These are the figures of the magnetic order that is given, and can change much with that order. The plasma energy and colour can be far off if the moments are false.", "The lowest plasmon is taken as the first energy at which ε₁ rises through zero with an ε₂ under 2, or under 5 if that zero is sharp.", "The remaining notes are on the crystal's structure and ground state.", "The magnetic orders were compared without spin–orbit coupling, which is strong on Rh, and can change which is lowest.", "r²SCAN can give a metal moments that are too large, or that the real one lacks, and can choose the wrong order."], "structure": {"cell": {"a": 2.744, "c": 6.776}, "sites": [["Rh", "1a", 0, 0, 0], ["Pd", "1b", "1/3", "2/3", 0.3269], ["Pt", "1c", "2/3", "1/3", 0.6696]], "relaxed_in": "r²SCAN", "starting_structure": "a calculated one from the Alexandria database"}, "values": {"unscreened_plasma_energy_of_free_electrons_eV": 7.27, "least_unscreened_plasma_energy_over_polarisations_eV": 6.75, "polarisation_of_plasmon_and_onset": "across c", "lowest_plasmon_eV": null, "interband_onset_eV": null, "reflectance_percent": {"450 nm": 71, "550 nm": 76, "633 nm": 78, "650 nm": 78}, "permittivity_at_633_nm": {"ε1": -25, "ε2": 24}, "interband_ε2": {"0.5 eV": 152, "0.75 eV": 93, "1 eV": 64, "1.25 eV": 43, "1.5 eV": 31, "2 eV": 22, "3 eV": 13, "5 eV": 4.2}, "plasmonic_quality_−ε1/ε2_at_633_nm": 1.0, "colour_CIELAB": {"L*": 90, "a*": 0, "b*": 4, "C*": 4}, "sunlight_absorbed_by_an_opaque_piece_percent": 20, "daylight_through_a_10_nm_film_percent": 16, "width_of_hyperbolic_range_eV": 0.0, "absorption_of_a_small_sphere_in_water_um2_per_um3": {"400 to 700 nm": 10, "700 to 1350 nm": 1.9}, "mean_interband_ε2_from_800_to_2500_nm": 70}, "ground_state": {"method": "r²SCAN", "program": "dft", "energy_above_hull_meV_per_atom": 45, "magnetic_order": "ferromagnetic"}, "notes_on_the_results": {"notes": ["The free electrons' plasma energy is 7.27 eV (7.5 across c and 6.8 along c). The plasmon is given for light polarised across c, where the crystal conducts best. That polarisation's ε₁ first rises through zero at 7.83 eV, but with an ε₂ of 2.5 that is too damped to count as a plasmon. With such a loss a zero counts only if its width is under a fifth of its energy, and this one's width is 6.20 eV. That polarisation has no plasmon up to 24 eV.", "For light polarised across c, the ε₂ of the transitions between bands is already over 1 at 0.3 eV, the lowest energy that is looked at, so no onset is given.", "The absorption of a small sphere of it in water has no strong, clear peak between 0.5 and 5 eV, but rises to 125 μm² per μm³ by 5 eV. The sphere's plasmon needs ε₁ near −3.5 and a small ε₂.", "From 7.57 eV to 7.83 eV, ε₁ is negative for one polarisation and positive for another. But to count as hyperbolic it has to be larger in size than ε₂ in both, and no such range is 0.05 eV wide. Within that stretch it comes nearest at 7.68 eV, where ε is −0.13 + 2.5i across c and 0.12 + 2.4i along c."]}, "run_times": {"this_property": ["r²SCAN single point with independent-particle optics (3 atoms, 4,608 k-points, 60 bands, k·p interpolation between the k-points, spin-polarised): 6.8 min on 4 vCPUs (Intel Xeon)."]}}